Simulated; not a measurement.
{"formula": "Li2NbF6", "space_group": "P-31m", "property": "surface energy and band edges", "of": {"face": "(1 1 -2 0)", "termination": "F (out of 3 F), with 2 F (out of 3 F) at 0.79 Å and Li2Nb at 1.58 Å beneath it as cut"}, "method": {"name": "r²SCAN on a slab", "program": "dft"}, "notes": ["The cut isn't flat, but goes round some atoms.", "The cut breaks 20.2 Li–F (1.97 to 2.03 Å) bonds per nm², for the two new faces together.", "The slab is bare and stoichiometric. A learned potential (PET-OMat) chose its cut and starting positions, from which r²SCAN relaxed it, with its middle held.", "The remaining notes are on the crystal's structure and ground state.", "r²SCAN can choose the wrong magnetic order, or give one to a crystal that really has none."], "caution": "Some of these results are doubtful; see the notes after them.", "values": {"surface_energy_J_per_m2": null, "ionisation_energy_eV": null, "electron_affinity_eV": null}, "structure": {"cell": {"a": 4.914, "c": 4.628}, "sites": [["Li", "2c", "1/3", "2/3", 0], ["Nb", "1b", 0, 0, 0.5], ["F", "6k", 0.3251, 0, 0.2429]], "relaxed_in": "r²SCAN", "starting_structure": "a measured one from the Crystallography Open Database", "slab": {"atoms": 288, "thickness_A": 19.5, "surface_cell": {"a": 9.69, "b": 16.39, "gamma": 86.4}}}, "ground_state": {"method": "r²SCAN", "program": "dft", "energy_above_hull_meV_per_atom": 2, "magnetic_order": "antiferromagnetic", "kind_of_order_is_decided_in_this_method": false}, "notes_on_the_results": {"notes": ["The slab, or the cell that it's set against, may not have kept the crystal's state of spins and orbitals, since the slab has under a quarter of that cell's gap. So its figures are unreliable, and none is given as a value.", "The remaining notes are on the crystal's structure and ground state.", "The magnetic order is undecided, since the lowest states are too close to rank with confidence.", "In its magnetic order, a distortion strains the crystal by up to 1.5% and shifts atoms by up to 0.02 Å, which is averaged out in the structure that is given.", "Without a U, the gap in r²SCAN of a compound with moments on an open d shell can be several times too narrow."], "on_the_method": {"known_error": "None applies, since it gives no value."}}, "run_times": {"this_property": ["The learned potential PET-OMat, first guess at the structure, which DFT may not use (36 atoms): 15 s on 4 vCPUs (AMD EPYC).", "The learned potential PET-OMat, screening and relaxations of candidate slabs, 6 runs: from 9 s (at most 96 atoms) to 5.9 min (at most 200 atoms, 4 faces) on 16 vCPUs, summing to 16 min.", "r²SCAN relaxation in a fixed cell, 6 runs (spin-polarised, cell with vacuum): from 83 s (72 atoms, 12 k-points, 7 steps) to 14 min (288 atoms, 6 k-points, 6 steps) on 16 vCPUs, summing to 44 min.", "r²SCAN single point, 11 runs (spin-polarised): from 28 s (72 atoms, 6 k-points, cell with vacuum) to 10 min (288 atoms, 6 k-points, cell with vacuum) on 16 vCPUs, summing to 36 min.", "r²SCAN single point with band energies, 5 runs (spin-polarised): from 13 s (36 atoms, 18 k-points, bands at 1 k-point) to 19 min (288 atoms, 6 k-points, bands at 14 k-points, cell with vacuum) on 16 vCPUs, summing to 39 min.", "HSE06 single point with band energies (36 atoms, 18 k-points, bands at 4 k-points, spin-polarised): 30 s on 16 vCPUs (AMD EPYC).", "HSE06 single point, 2 runs (6 k-points, spin-polarised, cell with vacuum): 11 min (72 atoms) and 22 min (108 atoms) on 16 vCPUs (Intel Xeon).", "Together these used 45 vCPU-hours.", "These runs were for 3 cuts of its faces together."]}}